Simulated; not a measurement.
{"formula": "Cs2PaCl2F4", "space_group": "C2/m", "property": "magnetic ground state among collinear orders", "method": {"name": "r²SCAN+rVV10", "program": "dft", "known_error": "On compounds of Ce, Yb and the actinides in our tests, it told rightly whether a magnet has a net moment or is an antiferromagnet in 29 of 41, and gave moments to 30 of 43 that have no magnetic order. Its competing phases and elements may have used any of our builds. Put on one zero, their energies agreed within 0.13 meV per atom in nine of ten, but about one magnetic run in fifty ended in another state."}, "notes": ["The moments are spins alone, and a site's is that within a sphere whose radius is about 0.4 of its atom's shortest bond.", "The values with spin–orbit coupling rest on a further run, with no atom moved and the spins started along c. All the others leave it out.", "Few compounds of Pa have been made, so a missing competing phase is likelier than usual.", "A partly filled 5f shell has several states in r²SCAN, and a calculation can end in one that is up to 0.1 eV per atom above the lowest, with another gap and another ranking of the magnetic orders.", "The moments on protactinium are the spins alone, without the orbital moment, which opposes the spin and is usually as large or larger. The real moments on protactinium, and their order, may be quite different, or they may vanish.", "r²SCAN puts the filled 5f levels of protactinium too high and the empty ones too low, so the real gap may be much wider than r²SCAN's, as it was by 1.5 to 2 eV in our tests of three dioxides.", "With spin–orbit coupling a gap in r²SCAN+rVV10 is usually too narrow, so it needn't be nearer the real one than the gap without."], "caution": "Some of these results are doubtful; see the notes after them.", "values": {"magnetic_order": "ferromagnetic", "kind_of_order_is_decided_in_this_method": false, "net_moment_μB_per_formula_unit": 1.0, "magnetisation_T": 0.051, "site_moments_μB": {"Pa": 0.77}, "with_spin_orbit": {"sizes_of_spin_moments_μB": {"Pa": 0.72}, "net_spin_moment_μB_per_formula_unit": 0.94}, "without_it_on_the_same_k_points": {"sizes_of_spin_moments_μB": {"Pa": 0.77}, "net_spin_moment_μB_per_formula_unit": 1.0}}, "structure": {"cell": {"a": 13.156, "b": 6.847, "c": 5.104, "beta": 93.48}, "sites": [["Cs", "4i", 0.3629, 0, 0.302], ["Pa", "2a", 0, 0, 0], ["Cl", "4i", 0.1832, 0, 0.7728], ["F", "8j", 0.0571, 0.2383, 0.2447]], "relaxed_in": "r²SCAN+rVV10", "starting_structure": "a calculated one from the Alexandria database"}, "ground_state": {"method": "r²SCAN+rVV10", "program": "dft", "energy_above_hull_meV_per_atom": 75}, "notes_on_the_results": {"notes": ["The lowest orders that were compared lie within 1 meV per magnetic atom of each other, so in this method the crystal would order only below about 10 K, if at all, unless other pairs of spins couple more strongly.", "The magnetic order is undecided, since the lowest states are too close to rank with confidence. One of them has opposed spins and no net moment, and the values are for another.", "This is the lowest state found from 11 collinear starts. With the full k-points, and relaxed only where that promised a gain, the best other state, in which the share of Pa–Pa pairs that are opposed is all at 5.10 Å, all at 6.85 Å and half at 7.42 Å, lies within 0.1 meV per Pa of it."]}}